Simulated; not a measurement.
{"formula": "RbCaAs", "space_group": "P4/nmm", "property": "Seebeck coefficient against doping and temperature", "of": {"carriers": "electrons"}, "method": {"name": "Boltzmann equation at a constant relaxation time, on HSE06's bands with spin–orbit coupling, as our own script fitted them to its levels and r²SCAN's", "program": "The DFT code and BoltzTraP2 26.3.1", "known_error": "In our only tests with gaps over 1 eV in r²SCAN, on three oxides and TiCoSb, whose gaps reach 2.2 eV, it fell short of all 14 measured coefficients, typically by a third."}, "notes": ["BoltzTraP2 interpolated the bands from 126 k-points that symmetry leaves distinct, and misses further points near the edges by about 1 meV.", "Each mass is that of one parabolic band with as many electrons and the same conductivity or Seebeck coefficient.", "The values without an axis are for grains of all orientations side by side.", "While one sign of carrier conducts, the coefficient depends on how the relaxation time changes with energy, and not on its length. The second set of values has scattering in proportion to the density of states, which in doped crystals missed measurements by more, nearly always falling short, and sometimes had the wrong sign.", "Doping only moves the Fermi level in the static crystal's bands, which is crude at 10²¹ per cm³. Phonon drag and polarons are left out, and whether the crystal can be so doped or so heated isn't calculated.", "The remaining notes are on the crystal's structure and ground state.", "The gap in r²SCAN+rVV10 is typically 20 to 30% too narrow, by our tests."], "caution": "Some of these results are doubtful; see the notes after them.", "values": {"net_doping_per_cm3": [1e+18, 1e+19, 1e+20, 1e+21], "seebeck_coefficient_microvolt_per_K": {"300 K": [-311, -134, -35, null], "600 K": [-401, -211, -70, null], "900 K": [-456, -263, -106, null]}, "seebeck_coefficient_with_scattering_by_density_of_states_microvolt_per_K": {"300 K": [-263, -97, -17, null], "600 K": [-350, -164, -36, null], "900 K": [-401, -209, -56, null]}, "seebeck_coefficient_by_axis_microvolt_per_K": {"a": {"300 K": [-311, -134, -35, null], "600 K": [-401, -211, -70, null], "900 K": [-456, -262, -103, null]}, "c": {"300 K": [-311, -134, -36, null], "600 K": [-401, -211, -72, null], "900 K": [-458, -265, -112, null]}}, "conductivity_over_relaxation_time_1e18_per_ohm_m_s": {"300 K": [0.12, 1.1, 9.7, null], "600 K": [0.11, 1.1, 9.5, null], "900 K": [0.1, 1.0, 9.2, null]}, "conductivity_over_relaxation_time_by_axis_1e18_per_ohm_m_s": {"a": {"300 K": [0.13, 1.2, 11, null], "600 K": [0.12, 1.2, 10, null], "900 K": [0.11, 1.1, 10, null]}, "c": {"300 K": [0.093, 0.91, 7.8, null], "600 K": [0.089, 0.87, 7.7, null], "900 K": [0.085, 0.84, 7.6, null]}}, "fermi_level_above_the_conduction_band_bottom_eV": {"300 K": [-0.03, 0.06, 0.3, null], "600 K": [-0.11, 0.03, 0.29, null], "900 K": [-0.22, -0.02, 0.27, null]}, "conductivity_mass_in_electron_masses": {"300 K": [0.24, 0.25, 0.29, null], "600 K": [0.26, 0.26, 0.3, null], "900 K": [0.27, 0.27, 0.31, null]}, "seebeck_mass_in_electron_masses": {"300 K": [0.24, 0.24, 0.26, null], "600 K": [0.24, 0.24, 0.26, null], "900 K": [0.25, 0.25, 0.28, null]}, "highest_power_factor_over_relaxation_time_1e10_W_per_m_K2_s": {"300 K": 2.0, "600 K": 5.5, "900 K": 13}, "doping_at_that_power_factor_per_cm3": {"300 K": 1e+19, "600 K": 3e+19, "900 K": 3e+20}, "seebeck_coefficient_at_that_power_factor_microvolt_per_K": {"300 K": -136, "600 K": -134, "900 K": -77}, "with_a_coefficient_of_at_least_100_microvolt_per_K": {"highest_power_factor_over_relaxation_time_1e10_W_per_m_K2_s": {"900 K": 10}, "doping_at_that_power_factor_per_cm3": {"900 K": 7e+19}, "seebeck_coefficient_at_that_power_factor_microvolt_per_K": {"900 K": -121}}, "gap_of_these_bands_eV": 2.09}, "structure": {"origin_choice": 2, "cell": {"a": 5.114, "c": 7.887}, "sites": [["Rb", "2c", 0.25, 0.25, 0.3733], ["Ca", "2a", 0.75, 0.25, 0], ["As", "2c", 0.25, 0.25, 0.8135]], "relaxed_in": "r²SCAN+rVV10", "starting_structure": "a calculated one from the Materials Project"}, "ground_state": {"method": "r²SCAN+rVV10", "program": "dft", "energy_above_hull_meV_per_atom": 0, "magnetic_order": "none"}, "notes_on_the_results": {"notes": ["The bands are r²SCAN's, corrected by a fit to HSE06's own levels at 49 k-points. Near the edges the fit misses a point that is left out of it by about 8 meV, on average.", "The bands have a gap of 2.09 eV, against a gap of 1.91 eV in r²SCAN with spin–orbit coupling.", "Within 0.3 eV of their bottom, the conduction bands have minima at Γ (one valley).", "A null Seebeck coefficient at one doping is where the Fermi level would lie over 0.5 eV beyond the gap, which wasn't calculated.", "The highest power factor is sought among the dopings of 10¹⁷ to 10²¹ per cm³ that give the coefficient the carriers' own sign, and leave the Fermi level within 0.5 eV of the gap. At 900 K it is still rising at one of those limits. At 900 K its coefficient is under 100 μV/K in size, so the carriers' own conduction of heat would leave a poor thermoelectric."]}, "run_times": {"this_property": ["r²SCAN single point, 2 runs (6 atoms): 6 s (75 k-points) and 7 s (192 k-points) on 4 vCPUs (AMD EPYC).", "r²SCAN single point with band energies, 2 runs (6 atoms, 75 k-points): 5 s (bands at 6 k-points) and 10 s (bands at 39 k-points) on 4 vCPUs (AMD EPYC).", "r²SCAN+SOC single point with band energies, 4 runs (6 atoms, 75 k-points): from 8 s (bands at 30 k-points) to 9 s (bands at 81 k-points) on 16 vCPUs (AMD EPYC), summing to 33 s.", "r²SCAN+SOC single point with band energies (6 atoms, 75 k-points, bands at 10 k-points): 19 s on 4 vCPUs (Intel Xeon).", "Gaussian-process model of a hybrid's correction to the bands, 3 runs: 1 to 2 s each on 4 vCPUs (Intel Xeon), summing to 5 s.", "HSE06+SOC single point with band energies, 2 runs (6 atoms, 32 k-points, light settings): 62 s (bands at 22 k-points) and 64 s (bands at 17 k-points) on 16 vCPUs (AMD EPYC).", "BoltzTraP2, band interpolation and Boltzmann transport (6 atoms, 8 bands, 126 irreducible k-points): 4 s on 4 vCPUs (Intel Xeon).", "BoltzTraP2, band interpolation and search for valleys (6 atoms, 8 bands, 126 irreducible k-points): 2 s on 4 vCPUs (Intel Xeon).", "Together these used 46 vCPU-minutes."]}}